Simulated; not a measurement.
{"formula": "Na3Tl3MnI8", "space_group": "R-3m", "property": "electric field gradients and quadrupole couplings", "method": {"name": "r²SCAN+U+rVV10 (U = 1.7 eV on Mn)", "program": "dft", "known_error": "In our tests on 74 crystals, none a known magnet or with a U, 83 quadrupole couplings lay typically 10% from the measured ones, but small ones can be far off, and in four salts with nearly degenerate d orbitals Fe's Mössbauer splittings were mostly 1.6 to 3 times too large."}, "notes": ["The gradients are for atoms at rest. Vzz is the tensor's principal value of largest size. A coupling is the size of eQVzz/h, for the isotope's tabulated quadrupole moment Q (Stone, IAEA, INDC(NDS)-0833, 2021). A site's number counts its element's sites in the structure's order.", "Spin–orbit coupling is left out, which can move the gradients at and beside Tl and I. In our tests it moved some heavy elements' by next to nothing, and Bi's in Bi₂Se₃ by over half.", "We haven't compared a gradient at Tl with measurement, so the known error doesn't cover it.", "The gradients are those of the magnetic state, whose order, uneven filling of the orbitals or slight distortion can give a site a gradient or an asymmetry that the structure's symmetry forbids. Where it makes a site's atoms differ, the largest is given. An NQR line leaves out the hyperfine field of that order, which would split it.", "The remaining notes are on the crystal's structure and ground state.", "In our tests on five chlorides and bromides, the gap in r²SCAN with a U was up to 1.5 eV too narrow.", "With spin–orbit coupling a gap in r²SCAN+U+rVV10 is usually too narrow, so it needn't be nearer the real one than the gap without.", "r²SCAN+U+rVV10 can choose the wrong magnetic order, or give one to a crystal that really has none."], "caution": "The crystal's structure or ground state is in some doubt; see the notes after the results.", "structure": {"cell": {"a": 9.091, "c": 24.238}, "sites": [["Na", "9d", 0.5, 0, 0.5], ["Tl", "9e", 0.5, 0, 0], ["Mn", "3b", 0, 0, 0.5], ["I", "6c", 0, 0, 0.2404], ["I", "18h", 0.1554, 0.8446, 0.5693]], "relaxed_in": "r²SCAN+U+rVV10 (U = 1.7 eV on Mn)", "starting_structure": "a calculated one from the Alexandria database"}, "values": {"sites": {"Na": {"Vzz_1e21_V_per_m2": 0.167, "asymmetry": 0.36, "isotope": "23Na", "quadrupole_coupling_size_MHz": 0.421, "highest_NQR_line_MHz": 0.215}, "Tl": {"Vzz_1e21_V_per_m2": -5.63, "asymmetry": 0.59}, "Mn": {"Vzz_1e21_V_per_m2": 0.124, "asymmetry": 0.0, "isotope": "55Mn", "quadrupole_coupling_size_MHz": 0.992, "highest_NQR_line_MHz": 0.298}, "I1": {"Vzz_1e21_V_per_m2": 4.82, "asymmetry": 0.0, "Vzz_axis": "along c", "isotope": "127I", "quadrupole_coupling_size_MHz": 80.2, "highest_NQR_line_MHz": 24.0}, "I2": {"Vzz_1e21_V_per_m2": 9.29, "asymmetry": 0.52, "Vzz_axis": "towards a neighbouring Mn", "isotope": "127I", "quadrupole_coupling_size_MHz": 155, "highest_NQR_line_MHz": 44.3}}}, "ground_state": {"method": "r²SCAN+U+rVV10", "program": "dft", "energy_above_hull_meV_per_atom": 39, "magnetic_order": "antiferromagnetic"}, "notes_on_the_results": {"notes": ["By Löwdin's projections, I1's p orbital along the axis of Vzz holds 1.80 electrons, and the two across it 1.84 each on average; I2's p orbital along the axis of Vzz holds 1.83 electrons, and the two across it 1.83 each on average. These counts move charge from anions to cations, so they compare only between sites with like neighbours, and to about 0.03 electron. In our tests an imbalance of under 0.2 electron followed the gradient poorly.", "The remaining notes are on the crystal's structure and ground state.", "The spins lie 9.1 Å or more apart and hardly couple, so they would be paramagnetic at all but the lowest temperatures.", "The ground state's band edges weren't searched for again with spin–orbit coupling, so its gap with that may be too wide."]}, "run_times": {"this_property": ["r²SCAN+U+rVV10 single point with electric field gradients (30 atoms, 32 k-points, spin-polarised): 3.0 min on 16 vCPUs (Intel Xeon).", "r²SCAN+U+rVV10 single point (30 atoms, 32 k-points, spin-polarised): 2.8 min on 16 vCPUs (AMD EPYC).", "Together these used 93 vCPU-minutes."]}}